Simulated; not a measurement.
{"formula": "SnNb2O6", "space_group": "R3", "property": "electronic permittivity and Born charges", "method": {"name": "HSE06 perturbation theory, with the ions held, on the structure from r²SCAN", "program": "dft", "known_error": "In our tests of HSE06 on 19 crystals without moments, the electronic permittivity was typically 2% from the measured one, and at worst 35% too low."}, "notes": ["The indices and the reflectance, at normal incidence, hold well below the gap and above the vibrations, and the polarisability is by Clausius and Mossotti's relation. A single permittivity is a mean over directions, and the single index and the reflectance follow from the mean electronic permittivity. The principal indices are listed lowest first, and the birefringence is their spread.", "Tensors have x along a and y in the plane of a and b, and a Born tensor is that of the atom at its site's listed position, with a row for each direction of the field. An element's sites are numbered in the structure's order.", "The structure's stability wasn't tested in HSE06.", "The values leave out spin–orbit coupling.", "The remaining notes are on the crystal's structure and ground state.", "The gap in r²SCAN is typically 20 to 30% too narrow, by our tests."], "caution": "The crystal's structure or ground state is in some doubt; see the notes after the results.", "values": {"electronic_permittivity": 5.04, "refractive_index": 2.25, "principal_refractive_indices": [2.228, 2.254, 2.254], "birefringence": 0.026, "reflectance_below_the_gap": 0.147, "electronic_polarisability_Å3_per_formula_unit": 17.2, "electronic_permittivity_tensor": [[5.08, 0, 0], [0, 5.08, 0], [0, 0, 4.97]], "born_charges_e": [{"site": "Sn1", "mean": 2.77, "tensor": [[2.62, 0, 0], [0, 2.62, 0], [0, 0, 3.06]]}, {"site": "Sn2", "mean": 3.33, "tensor": [[3.41, 0.02, 0], [-0.02, 3.41, 0], [0, 0, 3.17]]}, {"site": "Sn3", "mean": 3.01, "tensor": [[3.19, 0.01, 0], [-0.01, 3.19, 0], [0, 0, 2.65]]}, {"site": "Nb1", "mean": 7.21, "tensor": [[7.42, 0.28, -0.29], [0.69, 7.14, -0.73], [1.12, 0.15, 7.07]]}, {"site": "Nb2", "mean": 7.2, "tensor": [[6.88, 0.28, -0.25], [-0.08, 7.65, 0.68], [-0.48, -0.87, 7.08]]}, {"site": "O1", "mean": -3.07, "tensor": [[-2.68, 2.35, 0.42], [2.24, -5.17, -0.55], [0.5, -0.49, -1.35]]}, {"site": "O2", "mean": -2.74, "tensor": [[-1.29, -0.26, 0.2], [-0.17, -1.55, 0.39], [-0.04, 0.61, -5.38]]}, {"site": "O3", "mean": -2.74, "tensor": [[-1.65, 0.03, -0.23], [0.01, -1.19, -0.11], [-0.24, -0.43, -5.37]]}, {"site": "O4", "mean": -2.87, "tensor": [[-2.64, 0.03, -0.23], [0.06, -3.92, -0.41], [-0.03, -0.06, -2.05]]}, {"site": "O5", "mean": -3.09, "tensor": [[-6.63, -0.09, -0.72], [-0.21, -1.34, -0.1], [-0.74, -0.24, -1.29]]}, {"site": "O6", "mean": -2.95, "tensor": [[-3.55, -0.22, 1.17], [-0.14, -3.62, 0.3], [0.56, 0.12, -1.67]]}]}, "structure": {"cell": {"a": 10.56, "c": 11.664}, "sites": [["Sn", "3a", 0, 0, 0], ["Sn", "3a", 0, 0, 0.2713], ["Sn", "3a", 0, 0, 0.6055], ["Nb", "9b", 0.0043, 0.6559, 0.8281], ["Nb", "9b", 0.0184, 0.3386, 0.1247], ["O", "9b", 0.021, 0.5101, 0.4444], ["O", "9b", 0.0517, 0.3803, 0.9737], ["O", "9b", 0.0519, 0.676, 0.9789], ["O", "9b", 0.0891, 0.1781, 0.1266], ["O", "9b", 0.1793, 0.3599, 0.5034], ["O", "9b", 0.1987, 0.0998, 0.5029]], "relaxed_in": "r²SCAN", "starting_structure": "a guess, made by putting other elements into another crystal's structure, and relaxing or resizing it with learned potentials"}, "ground_state": {"method": "r²SCAN", "program": "dft", "energy_above_hull_meV_per_atom": 29, "magnetic_order": "none"}, "notes_on_the_results": {"notes": ["The remaining notes are on the crystal's structure and ground state.", "The crystal lies 29 meV per atom above another structure of this formula, a measured one (COD 9004194) in space group C2/c."]}, "run_times": {"this_property": ["HSE06 single point (27 atoms, 3×3×3 k-mesh): 72 s on 16 vCPUs (Intel Xeon).", "HSE06 DFPT permittivity and Born charges with their ground state (27 atoms, 3×3×3 k-mesh, further k-points of its own for the field's response): 2.1 min on 32 vCPUs (Intel Xeon).", "Together these used 88 vCPU-minutes."]}}